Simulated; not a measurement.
{"formula": "Pd4Sn3", "space_group": "I4/mmm", "property": "electric field gradients and quadrupole couplings", "method": {"name": "r²SCAN", "program": "our DFT code", "known_error": "In our tests on 74 crystals, 83 quadrupole couplings of various elements lay typically 10% from the measured ones, and within 25% four times in five, though small ones can be far off."}, "notes": ["The gradients are for atoms at rest. Vzz is the tensor's principal value of largest size. A coupling is the size of eQVzz/h, for the isotope's tabulated quadrupole moment Q (Stone, IAEA, INDC(NDS)-0833, 2021). A site's number counts its element's sites in the structure's order.", "Spin–orbit coupling is left out, which can move the gradients at and beside Sn. In our tests it moved some heavy elements' by next to nothing, and Bi's in Bi₂Se₃ by over half."], "caution": "Some of these results are doubtful; see the notes after them.", "structure": {"cell": {"a": 3.485, "c": 20.645}, "sites": [["Pd", "4e", 0, 0, 0.2891], ["Pd", "4e", 0, 0, 0.4304], ["Sn", "2a", 0, 0, 0], ["Sn", "4e", 0, 0, 0.1537]], "relaxed_in": "r²SCAN", "starting_structure": "a calculated one from the Alexandria database"}, "values": {"sites": {"Pd1": {"Vzz_1e21_V_per_m2": -1.91, "asymmetry": 0.0, "Vzz_axis": "along c (along its bonds to Pd and Sn)", "isotope": "105Pd", "quadrupole_coupling_size_MHz": 30.5, "highest_NQR_line_MHz": 9.16}, "Pd2": {"Vzz_1e21_V_per_m2": -4.9, "asymmetry": 0.0, "Vzz_axis": "along c (towards a neighbouring Pd)", "isotope": "105Pd", "quadrupole_coupling_size_MHz": 78.1, "highest_NQR_line_MHz": 23.4}, "Sn1": {"Vzz_1e21_V_per_m2": 3.93, "asymmetry": 0.0}, "Sn2": {"Vzz_1e21_V_per_m2": -1.42, "asymmetry": 0.0}}}, "ground_state": {"method": "r²SCAN", "program": "our DFT code", "energy_above_hull_meV_per_atom": 124, "magnetic_order": "none"}, "notes_on_the_results": {"notes": ["By Löwdin's projections, Pd1's d orbitals hold 9.41 electrons, and dxy + dx²−y² − (dxz + dyz)/2 − dz² is 0.00, with z along the axis of Vzz; Pd2's d orbitals hold 9.40 electrons, and dxy + dx²−y² − (dxz + dyz)/2 − dz² is +0.03, with z along the axis of Vzz. These counts move charge from anions to cations, so they compare only between sites with like neighbours, and to about 0.03 electron. A positive imbalance makes Vzz more positive, but uneven p orbitals, which aren't counted, often outweigh it.", "The gradient at Pd1 and Pd2 is what is left of large parts that cancel. In our repeats of gradients over 0.3 × 10²¹ V/m² that passed our other checks, our DFT code's and VASP's sizes differed by over a quarter at 3 of 36 sites of Pd and 12 of 55 of Pt.", "At Sn1 and Sn2, a coarser mesh of k-points may change the gradient by up to a quarter, or by 0.04 × 10²¹ V/m² where it is small."]}, "run_times": {"this_property": ["Our DFT code, r²SCAN single point with electric field gradients (7 atoms, 3,125 k-points): 17 s on 16 vCPUs (Intel Xeon).", "Our DFT code, r²SCAN single point with electric field gradients (7 atoms, 1,600 k-points): 39 s on 4 vCPUs (Intel Xeon).", "Our DFT code, r²SCAN single point (7 atoms, 675 k-points): 24 s on 4 vCPUs (Intel Xeon).", "Together these used 8.7 vCPU-minutes."]}}